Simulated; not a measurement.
{"formula": "Sc3GaO6", "space_group": "R-3", "property": "point defect", "of": {"defect": "Cl on O's site", "site": ["O", "18f", 0.0253, 0.2077, 0.4006]}, "method": {"name": "r²SCAN supercell at one k-point, searched from several starting structures in PBEsol, relaxed in VASP, given its energies by single points in our DFT code, corrected for its size, and set against HSE06's band edges", "program": "VASP 6.6.1 for the supercells' structures, with our DFT code for their energies, our DFT code for the band edges and the permittivity, and pydefect 0.10.1 for the correction", "known_error": "Twenty donors' levels were 0.15 eV from measured ones on average, but the seven deeper than 0.1 eV were 0.4 off and the worst 1.4; formation energies were 0.5 eV off for Schottky and Frenkel pairs, nearly all in halides, and a like calculation of neutral oxygen vacancies was 0.8 eV off. All those tests but the oxygen vacancies' had VASP's energies for the supercells, and not our DFT code's. The cells weren't relaxed again in our DFT code, which would usually change the energies only slightly."}, "notes": ["The remaining notes are on the crystal's structure and ground state.", "The gap in r²SCAN is typically 20 to 30% too narrow, by our tests."], "caution": "Some of these results are doubtful; see the notes after them.", "structure": {"cell": {"a": 8.773, "c": 10.228}, "sites": [["Sc", "18f", 0.0421, 0.2673, 0.2057], ["Ga", "3a", 0, 0, 0], ["Ga", "3b", 0, 0, 0.5], ["O", "18f", 0.0253, 0.2077, 0.4006], ["O", "18f", 0.0272, 0.1867, 0.8791]], "relaxed_in": "r²SCAN", "starting_structure": "a calculated one from the Alexandria database"}, "values": {"host_band_gap_eV": 6.26, "stable_charges": [1, -1], "transition_levels": [{"charges": "+1/-1", "above_valence_band_eV": 5.18, "below_conduction_band_eV": 1.08}], "formation_energy_with_fermi_level_at_valence_band_top_eV": {"+1": -1.49, "-1": 8.88}, "formation_energy_with_fermi_level_in_mid_gap_eV": 1.65, "growth_for_these_energies": {"favours_the_defect": "most", "chemical_potentials_from_elements_at_0_K_eV": {"Cl": -1.86, "O": -3.36}, "in_equilibrium_with": ["the phases into which the crystal would decompose, in its place", "solid Sc₂O₃ from the Materials Project", "solid GaO from our own calculations", "solid ScOCl (structure by analogy)"]}}, "ground_state": {"method": "r²SCAN", "program": "our DFT code", "energy_above_hull_meV_per_atom": 11, "magnetic_order": "none"}, "notes_on_the_results": {"notes": ["Charges from +1 to −1 were calculated, in a supercell of 80 atoms whose images lie 10.2 Å apart. There, at one mean-value k-point, away from Γ, VASP relaxed ten defect structures with PBEsol, and then, with r²SCAN, the best at each charge that the defect held. A relaxation stops, often at its first step in the second functional, once it is predicted to gain under 4 meV more in the first or 8 meV in the second, and that gain is counted. One that runs out of steps may have up to 50 meV left. The size correction (after Kumagai and Oba) uses a static permittivity of 12.9 to 14.4 by axis. Of two sites it is on the one that is lowest at a charge of +1, by 0.94 eV in PBEsol. Its other charges were started only there, and on another site its levels may differ.", "Aligned by the mean electrostatic potential, HSE06's valence-band top lies 0.72 eV below r²SCAN's, and its conduction-band bottom 0.58 eV above r²SCAN's, whose gap is 4.96 eV with the supercell's settings. Unless it is said below, a deep level stays put while those edges move, so its depth changes by that edge's shift.", "The formation energies and levels are from single points in our DFT code with r²SCAN, at the same k-point, on the structures that VASP relaxed: the perfect cell's and the defect's at charges of +1, 0 and −1, and also as the trapped electron distorts it. The elements' energies are our DFT code's too, as the chemical potentials are. The structures, the spins, the orbitals that decide which states count and the relaxation that follows a capture are VASP's. So are r²SCAN's own gap and band edges above.", "The level (+1/−1) takes more than one electron at once (negative U), and there the charge 0 lies 0.18 eV higher with its electron self-trapped (and its self-interaction taken out).", "At a charge of +1, it has 1 Ga at 2.34 Å, 4 Sc at 2.40 to 3.17 Å and 4 O at 2.76 to 2.84 Å, where O had 1 Ga at 2.00 Å, 3 Sc at 2.05 to 2.18 Å and 4 O at 2.66 to 3.00 Å, and lies 0.4 Å off the site. At a charge of −1, it has 3 Sc at 2.44 to 2.60 Å, 1 Ga at 2.59 Å and 4 O at 2.84 to 2.96 Å, where O had 1 Ga at 2.00 Å, 3 Sc at 2.05 to 2.18 Å and 4 O at 2.66 to 2.98 Å, and lies 0.4 Å off the site, and one Ga atom has moved 0.9 Å away from the defect's site.", "These energies put the crystal 11 meV per atom above its competing phases of other formulas, which is within the functional's error, so it is taken as level with them, which narrows the chemical potentials' range or fixes them.", "The following capture's numbers are only for information, and aren't settled, since one of its two states is never stable. At a charge of 0 the defect can capture a hole from the valence-band top, which frees 5.36 eV. The atoms then move, by 1.4 amu^½ Å in mass-weighted distance, and give 0.80 eV to phonons, so the emission peaks at 4.57 eV. Of that relaxation, 0.31 eV is the correction for the cell's size, mostly for the ions' polarisation beyond it. The motion and its forces are only those within the cell. By the forces that set off that motion, the phonons' mean energy is 67 meV, and so the Huang–Rhys factor is 12. That makes the band 0.55 eV wide at half its height in the cold, and 0.59 eV at 300 K. The two states' parabolas cross 6.5 eV up, which is the classical barrier to capture without light. Any error in HSE06's gap passes into these energies. This capture is at the level (+1/0), 5.36 eV above the valence-band top and 0.90 eV below the conduction-band bottom. That isn't among the levels above, since the state at a charge of 0 misses being stable by 0.18 eV where it comes nearest. In that state the electron traps itself. It is shared by two Sc, which close from 3.17 to 3.01 Å and hold 50% and 28% of its orbital.", "With the Fermi level at the valence-band top, the formation energy is 3.88 eV at a charge of 0. By these runs that charge is never stable.", "Cl₂ and O₂ are taken as no richer than at 1000 K and 1 bar, and all else is at 0 K. With the Fermi level less than 1.49 eV above the valence-band top its energy is below zero, so it would form until it had pushed the Fermi level back.", "Only the nearest neighbours are listed, so longer bonds may be left out. HSE06 often makes so wide a gap too narrow, by a few tenths of an eV or, in the widest, by over 2 eV, so levels may lie further from one edge or both than is given, and one just inside the true gap may be missed. The edges' error also passes into the formation energies of charged states, and of those with a shallow or localised carrier.", "The remaining notes are on the crystal's structure and ground state.", "Learned potentials relaxed some other structures of this formula and put them higher, and DFT didn't calculate them, so one may still be lower."]}, "run_times": {"this_property": ["Our DFT code, r²SCAN single point, 6 runs: from 9 s (20 atoms, 54 k-points) to 85 s (80 atoms, 1 k-point, spin-polarised) on 4 vCPUs (Intel Xeon), summing to 4.7 min.", "Our DFT code, HSE06 single point with band energies (20 atoms, 3×3×3 k-mesh, bands at 4 k-points): 95 s on 16 vCPUs (Intel Xeon).", "Our DFT code, r²SCAN single point with band energies, 2 runs (20 atoms, 81 k-points): 8 s (bands at 4 k-points) and 28 s (bands at 14 k-points) on 4 vCPUs (Intel Xeon).", "Our DFT code, r²SCAN DFPT Γ-point phonons, permittivity and Born charges with their ground state (20 atoms, 54 k-points, further k-points of its own for the field's response): 75 s on 4 vCPUs (AMD EPYC 9R45).", "pydefect, finite-size charge corrections, 17 runs: 2 to 5 s each on 4 vCPUs, summing to 48 s.", "Its runs, timed or not, include those on the perfect crystal, and any on an element, but not those behind its hull of competing phases."]}}